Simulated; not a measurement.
{"title": "Diffusion of H through Ta₂AlC, as an interstitial", "series": ["H in conducting carbides, between the sites", "Light impurities in Ta₂AlC, between the sites"], "method": "Plane-wave PAW DFT in VASP 6.6.1, in a neutral periodic cell of the ideal crystal, of fixed size, with no spin–orbit coupling. The supercells have no spin, though PBEsol tested the guest's main structures for a moment. The learned potentials PET-OMat-S 1.0 and PET-MAD-S 1.6 proposed structures and shaped the optimiser's steps, and give none of the values. r²SCAN relaxed them with quicker settings: a coarse 2×2×2 k-mesh, a smearing of 0.2 eV, a cutoff of 400 eV, and softer PAW datasets, some with fewer semicore shells. Those also gave the guest's force constants, by central differences with the host held still. Its final energies are single points at 500 eV, with the recommended or harder datasets, on a 5×5×4 mesh in the coarse mesh's density (Harris's energy), extrapolated from a smearing of 0.1 eV to none. For those each structure was given any symmetry that it had within 0.1 Å, and stretched to those datasets' lattice, which was relaxed at 800 eV. r²SCAN+rVV10, PBEsol and RPBE gave single points at those structures on the coarse mesh, stretched to each one's own lattice (for r²SCAN+rVV10 only to first order, by the pressure), and take r²SCAN's correction for the mesh and its force constants. Each relaxed its own gases and elements.", "search": "Between them the potentials found 19 forms and tried 84 paths. r²SCAN's runs on those that could matter numbered 8 for single points, 3 for relaxations and 3 for searches for saddles. Each new saddle that converged was followed down to its ends. Twenty random cases were searched again, harder and from another seed but with the same potentials. They gave no path that was over 0.02 eV (1%) lower. The guest may push out a host atom that stays near, but the crystal has no other defect. In a real film, grain boundaries are often much faster than the lattice.", "definitions": "A migration barrier is the highest saddle of the lowest path found on which the guest can travel without end in those directions, over its lowest form. Directions are on the conventional cell's three axes. The diffusivity is a lone interstitial's, from harmonic transition-state theory for each hop found, summed over the crystal's network of them. It counts only the guest's own vibrations, and leaves out the host's, tunnelling, recrossing, expansion, melting and changes of phase. The theory fails where a barrier is under a few kT, and an error of 0.1 eV is 0.75 decades at 400 °C. The activation energy and D₀ are those of the tangent to ln D against 1/kT. The permeability is the interstitials' steady flux times a film's thickness, with 1 bar of each named gas on one side and no guest on the other. It assumes a dilute solution, surfaces in equilibrium with the gases, and that no compound of the guest forms, so under a reactive gas it's only a coefficient, to be scaled down to the guest's real activity. A relaxation volume is the defect's swelling of the crystal at a fixed shape: the rise in the cell's pressure times its volume, over the bulk modulus for an even scaling of the perfect crystal. A free crystal's can differ much where the crystal is anisotropic or its atoms shift under pressure, and a small one even in sign. The strain energy is roughly what the even swelling would release, and hasn't been taken off.", "known_errors": "The main method was set against measurements of hydrogen in compounds: 1 of its activation energies was off by 22% (0.10 eV too high). That had too few cases for a verdict. Any other quantity here is unchecked. In tests, a still finer mesh moved barriers by up to 0.04 eV (3%) in eight cases, harder datasets at 600 eV by up to 0.01 eV (1%) in six, and a self-consistent density by as much in five. The fine mesh's own correction can be 0.2 eV (about 10%), so the path that the coarse one chose may not be quite the lowest. The cell's size wasn't tested. Relaxation volumes come from the coarse mesh, and were up to 12% off for five interstitials, and probably about 20% for copper's vacancy, though one doubtful test gave 50%. A hop that seemed to lie well under the highest had only one single point, which can miss its top.", "host": {"name": "Ta₂AlC", "structure": "layered MAX phase", "space_group": "P6_3/mmc (194)", "r²SCAN lattice constants, Å": [3.078, 3.078, 13.936], "r²SCAN bulk modulus, under a uniform stretch with no relaxation, GPa": 236, "supercell": "128 sites, about 12 Å or more from their images", "formation energy, eV per atom": {"r²SCAN": -0.61, "r²SCAN+rVV10": -0.61, "PBEsol": -0.58, "RPBE": -0.56}, "r²SCAN mean Bader charges, e": {"Ta": 0.97, "Al": -0.05, "C": -1.9}}, "traps": "In r²SCAN, the Al vacancy binds this guest by 1.23 eV. In r²SCAN, the C vacancy binds this guest by 0.94 eV. In r²SCAN, the Ta vacancy binds this guest by 0.43 eV. Such traps lower the effective diffusivity, but not the steady permeation by interstitials.", "values": {"migration barrier within the (0 0 1) plane, eV": {"static": {"r²SCAN": 0.48, "r²SCAN+rVV10": 0.49, "PBEsol": 0.5, "RPBE": 0.43}, "with zero-point energies": {"r²SCAN": 0.5, "r²SCAN+rVV10": 0.51, "PBEsol": 0.51, "RPBE": 0.44}}, "migration barrier in all three dimensions, eV": {"static": {"r²SCAN": 2.59, "r²SCAN+rVV10": 2.61, "PBEsol": 2.56, "RPBE": 2.46}, "with zero-point energies": {"r²SCAN": 2.7, "r²SCAN+rVV10": 2.71, "PBEsol": 2.66, "RPBE": 2.56}}, "agreement": "r²SCAN, r²SCAN+rVV10, PBEsol and RPBE put the lowest static barrier from 0.43 to 0.50 eV, a spread of 15% of r²SCAN's value.", "diffusivity in the fastest direction": {"direction, in r²SCAN at 400 °C": "within the (0 0 1) plane", "log₁₀ D, with D in m²/s": {"100 °C": {"r²SCAN": -13.3, "r²SCAN+rVV10": -13.4, "PBEsol": -13.4, "RPBE": -12.5}, "400 °C": {"r²SCAN": -10.2, "r²SCAN+rVV10": -10.3, "PBEsol": -10.2, "RPBE": -9.8}, "800 °C": {"r²SCAN": -8.7, "r²SCAN+rVV10": -8.8, "PBEsol": -8.8, "RPBE": -8.5}}, "activation energy at 400 °C, eV": {"r²SCAN": 0.51, "r²SCAN+rVV10": 0.52, "PBEsol": 0.52, "RPBE": 0.46}, "log₁₀ D₀ at 400 °C, with D₀ in m²/s": {"r²SCAN": -6.3, "r²SCAN+rVV10": -6.3, "PBEsol": -6.3, "RPBE": -6.4}}, "diffusivity in the slowest direction": {"direction, in r²SCAN at 400 °C": "along [0 0 1]", "log₁₀ D, with D in m²/s": {"100 °C": {"r²SCAN": -41.5, "r²SCAN+rVV10": -41.7, "PBEsol": -41.0, "RPBE": -39.7}, "400 °C": {"r²SCAN": -25.2, "r²SCAN+rVV10": -25.3, "PBEsol": -24.9, "RPBE": -24.2}, "800 °C": {"r²SCAN": -17.7, "r²SCAN+rVV10": -17.8, "PBEsol": -17.5, "RPBE": -17.1}}, "activation energy at 400 °C, eV": {"r²SCAN": 2.69, "r²SCAN+rVV10": 2.71, "PBEsol": 2.65, "RPBE": 2.56}, "log₁₀ D₀ at 400 °C, with D₀ in m²/s": {"r²SCAN": -5.1, "r²SCAN+rVV10": -5.1, "PBEsol": -5.0, "RPBE": -5.1}}, "r²SCAN's diffusivity of deuterium over that of H": {"100 °C": 0.95, "400 °C": 0.81, "800 °C": 0.75}, "log₁₀ of the permeability in the fastest direction, in atoms m⁻¹ s⁻¹": {"under H₂": {"100 °C": {"r²SCAN": 7.1, "r²SCAN+rVV10": 7.6, "PBEsol": 9.5, "RPBE": 5.7}, "400 °C": {"r²SCAN": 12.4, "r²SCAN+rVV10": 12.7, "PBEsol": 13.8, "RPBE": 11.6}, "800 °C": {"r²SCAN": 14.9, "r²SCAN+rVV10": 15.1, "PBEsol": 15.7, "RPBE": 14.4}}}}, "the lowest form, in r²SCAN": {"form": "The guest lies 1.78 Å from the nearest site, which is one of Al.", "guest's nearest atoms' distances, Å": {"Al": [2.01, 2.01, 2.01], "Ta": [2.17, 2.17]}, "guest's Bader charge, e": -0.86, "guest's Bader volume, Å³": 7.1, "quanta of the guest's vibrations, meV": [92, 108, 108], "relaxation volume, Å³": -0.1, "strain energy of the fixed cell, eV": 0.0, "atoms around the guest (x y z from it, Å)": "Al 0.00 2.01 0.00; Al -1.74 -1.01 0.00; Al 1.74 -1.01 0.00; Ta 0.00 0.00 -2.17; Ta 0.00 0.00 2.17; Al -3.07 1.77 0.00; Al 3.07 1.77 0.00; Al 0.00 -3.55 0.00"}, "the highest saddle for travel within the (0 0 1) plane, in r²SCAN": {"on a hop in which": "the guest moves 2.11 Å", "form": "The guest lies 1.64 Å from the nearest site, which is one of Al.", "guest's nearest atoms' distances, Å": {"Al": [1.83, 1.83], "Ta": [1.83]}, "guest's Bader charge, e": -0.91, "guest's Bader volume, Å³": 6.8, "quanta of the guest's vibrations across the path, meV": [151, 192], "relaxation volume, Å³": 1.0, "strain energy of the fixed cell, eV": 0.0, "atoms around the guest (x y z from it, Å)": "Al -0.87 1.50 0.59; Al 0.86 -1.50 0.59; Ta 0.78 0.45 -1.60; Al -2.33 -1.35 0.59; Al 2.41 1.39 0.59; Ta -2.30 0.46 -1.65; Ta -0.75 -2.23 -1.65; Ta 0.79 0.46 2.81; C -0.76 -0.44 -2.89"}, "the highest saddle for travel in all three dimensions, in r²SCAN": {"on a hop in which": "the guest moves 4.23 Å", "form": "The guest lies 1.08 Å from the nearest site, which is one of C.", "guest's nearest atoms' distances, Å": {"C": [1.16]}, "guest's Bader charge, e": -0.19, "guest's Bader volume, Å³": 2.3, "quanta of the guest's vibrations across the path, meV": [258, 268], "relaxation volume, Å³": 1.9, "strain energy of the fixed cell, eV": 0.0, "atoms around the guest (x y z from it, Å)": "C 0.58 1.00 0.00; Ta -1.09 0.05 1.39; Ta 0.58 -0.92 -1.39; C -1.00 -1.73 0.00; Ta 2.11 0.04 1.27; Ta -1.02 1.84 -1.27; C -2.54 0.94 0.01; C 2.08 -1.73 -0.01; Ta 0.55 -2.61 1.25; Ta -2.53 -0.83 -1.25; Ta 0.53 2.71 1.28; Ta 2.08 1.82 -1.28"}, "path": {"about": "These hops can be repeated without end, with any steps between forms that differ by under 0.35 Å, which are taken to have no barrier and aren't listed. Energies here are r²SCAN's with the quicker settings, which can be 0.1 eV or more off, over form A, which is the lowest. A form with no energy wasn't fully relaxed in DFT, and its shape may be a learned potential's.", "forms": {"A": {"energy, eV": 0.0, "form": "The guest lies 1.78 Å from the nearest site, which is one of Al.", "guest's nearest atoms' distances, Å": {"Al": [2.01, 2.01, 2.01], "Ta": [2.17, 2.17]}}, "B": {"energy, eV": 0.03, "form": "The guest lies 2.09 Å from the nearest site, which is one of Ta.", "guest's nearest atoms' distances, Å": {"Ta": [2.07, 2.07, 2.07], "Al": [2.21, 2.21, 2.21], "C": [2.39]}}}, "hops": [{"from": "A", "to": "B", "in which": "the guest moves 2.11 Å", "top, eV": 0.5}, {"from": "B", "to": "A", "in which": "the guest moves 2.11 Å", "top, eV": 0.5}]}, "run_times": ["a perfect crystal, relaxed in r²SCAN in VASP, 5 runs (1 to 8 atoms): 50 to 784 s each on 32 vCPUs (AMD EPYC, Intel Xeon).", "a perfect crystal, relaxed in PBEsol in VASP, 4 runs (1 to 8 atoms): 27 to 332 s each on 32 vCPUs (AMD EPYC, Intel Xeon).", "a perfect crystal, relaxed in RPBE in VASP, 4 runs (1 to 8 atoms): 27 to 496 s each on 32 vCPUs (AMD EPYC, Intel Xeon).", "a perfect crystal, relaxed in r²SCAN+rVV10 in VASP, 4 runs (1 to 8 atoms): 52 to 766 s each on 32 vCPUs (AMD EPYC, Intel Xeon).", "a reference gas, relaxed in r²SCAN in VASP, with its vibrations (2 atoms): 197 s on 16 vCPUs (AMD EPYC).", "a reference gas, relaxed in PBEsol in VASP, with its vibrations (2 atoms): 195 s on 16 vCPUs (AMD EPYC).", "a reference gas, relaxed in RPBE in VASP, with its vibrations (2 atoms): 90 s on 16 vCPUs (AMD EPYC).", "a reference gas, relaxed in r²SCAN+rVV10 in VASP, with its vibrations (2 atoms): 550 s on 16 vCPUs (AMD EPYC).", "single points in r²SCAN and r²SCAN+rVV10 in VASP, with Bader charges by critic2, and r²SCAN's levels on the fine mesh, 6 runs (128 to 129 atoms): 3,354 to 6,585 s each on 32 vCPUs (AMD EPYC, Intel Xeon).", "a PBEsol single point in VASP, on the coarse mesh, 6 runs (128 to 129 atoms): 626 to 935 s each on 16 vCPUs (AMD EPYC, Intel Xeon).", "a RPBE single point in VASP, on the coarse mesh, 6 runs (128 to 129 atoms): 1,180 to 1,456 s each on 16 vCPUs (AMD EPYC, Intel Xeon).", "a search for forms and paths with the learned potential PET-OMat-S 1.0, which only proposes structures (129 atoms): 796 s on 8 vCPUs (AMD EPYC).", "a search for forms and paths with the learned potential PET-MAD-S 1.6, which only proposes structures (129 atoms): 778 s on 8 vCPUs (AMD EPYC).", "the choice of the next runs, with any further paths from the learned potential PET-OMat-S 1.0, 4 runs: 1 to 3 s each on 4 vCPUs (AMD EPYC, Intel Xeon).", "a r²SCAN single point in VASP, to screen a proposed structure, 8 runs (129 atoms): 589 to 1,092 s each on 16 vCPUs (AMD EPYC, Intel Xeon).", "a r²SCAN relaxation in VASP, with the guest's force constants, 3 runs (129 atoms): 2,127 to 2,645 s each on 32 vCPUs (AMD EPYC).", "a r²SCAN search for a saddle in VASP, with the guest's force constants and a descent to its ends, 3 runs (129 atoms): 3,966 to 6,687 s each on 32 vCPUs (AMD EPYC, Intel Xeon).", "PBEsol single points in VASP, with and without spin, 2 runs (129 atoms): 1,571 to 2,096 s each on 16 vCPUs (AMD EPYC, Intel Xeon)."]}